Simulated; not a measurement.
{"formula": "YPdSn", "space_group": "Pnma", "property": "surface energy and work function", "of": {"face": "(0 0 1)", "termination": "PdSn, with Y at 0.96 Å beneath it as cut"}, "method": {"name": "r²SCAN on a slab", "program": "dft", "known_error": "In our r²SCAN tests, work functions were 0.2 eV too low on average and up to 0.7 (37 faces of 16 crystals), and five elements' mean surface energies within 21% of measurement; compounds' are untested."}, "notes": ["The surface stress is rough: in our test on one face of a metal, it went from 0.8 to 1.9 N/m with the mesh and the thickness.", "The slab is bare and stoichiometric. A learned potential (PET-OMat) chose its cut and starting positions, from which r²SCAN relaxed it. A reconstruction may have been missed, and no other thickness was tried.", "The values leave out spin–orbit coupling."], "values": {"surface_energy_J_per_m2": 1.45, "work_function_eV": 4.49, "tensile_surface_stress_averaged_over_directions_N_per_m": 1.5, "outer_atoms_move_out_from_slab_middle_A": {"Sn": 0.09, "Pd": -0.26}}, "structure": {"cell": {"a": 7.228, "b": 4.617, "c": 7.933}, "sites": [["Y", "4c", 0.0087, 0.25, 0.2071], ["Pd", "4c", 0.2985, 0.25, 0.9167], ["Sn", "4c", 0.1959, 0.25, 0.5883]], "relaxed_in": "r²SCAN", "starting_structure": "a calculated one from the Materials Project", "slab": {"atoms": 24, "thickness_A": 15.9, "surface_cell": {"a": 4.62, "b": 7.23, "gamma": 90.0}}}, "ground_state": {"method": "r²SCAN", "program": "dft", "energy_above_hull_meV_per_atom": 0, "magnetic_order": "none"}, "notes_on_the_results": {"notes": ["The cut breaks 12.0 Pd–Sn (2.68 Å), 12.0 Y–Pd (3.11 to 3.35 Å) and 12.0 Y–Sn (3.26 to 3.31 Å) bonds per nm², for the two new faces together.", "Another cut of this face gives 1.46 J/m²."]}, "run_times": {"this_property": ["The learned potential PET-OMat, first guess at the structure, which DFT may not use (12 atoms): 7 s on 4 vCPUs (AMD EPYC).", "The learned potential PET-OMat, screening and relaxations of candidate slabs, 3 runs (at most 112 atoms): from 36 s (1 face) to 2.7 min (13 faces) on 16 vCPUs, summing to 4.1 min.", "r²SCAN relaxation in a fixed cell, 4 runs (24 atoms, cell with vacuum, 5 steps): from 25 s to 59 s (both of those: 40 k-points) on 16 vCPUs, summing to 3.3 min.", "r²SCAN single point, 7 runs: from 23 s (24 atoms, 72 k-points, cell with vacuum) to 41 s (12 atoms, 936 k-points) on 16 vCPUs, summing to 3.6 min.", "Together these used 2.9 vCPU-hours.", "These runs were for 4 cuts of its faces together."]}}